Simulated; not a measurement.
{"step": "Ta(NH)F3* → TaF3* + NH*", "face": "ε-TaN(10-11)", "about": "Part of a network of reactions for the thermal atomic layer deposition of TaN on itself. The slab was cut from the crystal at rev-vdW-DF2's lattice (a = 5.210, c = 2.913 Å), and is 9.2 Å thick, with its lowest 58% of atoms held and N outermost. In rev-vdW-DF2 it had the lowest surface energy of 12 endings with the film's own formula, of 4 low-index faces that aren't polar, each in its smallest cell. In rev-vdW-DF2's tests of this slab with Cl, CO and an adatom, a finer k-mesh than the energies' moved an energy of adsorption by up to 0.02 eV (0.7%), a wider cell (where the site was the same) by 0.006 eV (0.3%), and more held layers by 0.03 eV (1.1%), where the percentages are of those energies' mean size. Vibrations are taken on a rigid slab, so by the reduced mass the stretch of a bond to one of its N, other than H's, can be a quarter or more too low. The film is taken to be this form of the crystal, though it may grow in another, or be amorphous.", "method": "Plane-wave PAW DFT in our DFT code. rev-vdW-DF2 made the structures and vibrations, from starts that learned potentials proposed, and r²SCAN+rVV10, optB88-vdW and RPBE are single points on those structures. optB88-vdW is close kin to rev-vdW-DF2, so their agreement shows little, and RPBE has no dispersion, so it binds large fragments too weakly. A star marks what is adsorbed. Each fragment is alone in its cell on a clean face, where a film that grows is crowded and rough. Energies are electronic, with no zero-point energy unless they say so. The slab is Ta48N48, with its lowest 56 atoms held, in a cell of 1.12 nm² by 25 Å, with a dipole correction. Its k-mesh is 2×2 shifted for structures and 3×3 shifted for energies, which are extrapolated from a Gaussian smearing of 0.2 eV. Each energy had a search for lower electronic states. rev-vdW-DF2's also tested for a magnet, and the other methods have spin only where it found one. Wavenumbers are with the slab held still, so by the reduced mass the stretch of a bond to one of its atoms is too low, by up to about half where that atom is much the lighter. Reactants and products are each at their lowest found, and apart, from runs that aren't among those timed here. Atoms count as bonded within 1.22 times the sum of their covalent radii plus 0.1 Å, and hollows of different stacking aren't told apart.", "search": "The learned potential PET-MAD began 18 scans and 40 guesses with the bonds half made, and refined the lowest, which it also tried at 24 other places. Another learned potential climbed from 32 copies of the lowest tops. DFT tried 1 of the lowest paths, and a lower one may exist. Moves between sites and conformers are taken to be faster than the step. One calculator jumped between all these structures, which is the likely cause of any warning on its trajectory's energy.", "known_errors": ["Against 15 barriers of small molecules on Ru, Rh, Ir and NiAl, derived from measurements (three are those of functionals that match molecular beams, one of them RPBE), the mean absolute error was 0.41 eV (46% of the mean size) in rev-vdW-DF2, 0.50 (55%) in r²SCAN+rVV10, 0.35 (39%) in optB88-vdW and 0.16 (18%) in RPBE. On average rev-vdW-DF2 put the 7 from the gas 0.56 eV (77%) too low, the 5 splittings on the surface 0.29 eV (31%) too low and the 3 recombinations 0.28 eV (22%) too high. In rev-vdW-DF2, 29 differences between them of over 0.2 eV (0.87 on average) were 58% off, and 86% had the right sign. So rev-vdW-DF2 missed our pass mark (0.2 eV and 25%, with differences under 50% off and 85% right in sign). RPBE met it. Trends between faces are barely tested. No measured case had a halogen, a precursor or a large ligand, or was on Mo or a silicide.", "In all 26 whole reactions that were checked against tabulated enthalpies (of metal halides, carbonyls and RuO₄), all four methods put the way from the gaseous precursor to the film too far uphill, by a mean 1.6 to 1.9 eV a molecule (47% to 57% of the mean size). Their spread doesn't show this error, and how it's shared among the steps is unknown.", "A random 162 steps were searched again on PET-MAD alone, about three times as hard and from another seed. In rev-vdW-DF2 its top was over 0.1 eV lower (about 14% of a typical barrier) in 24, and that much higher in 11. Only 10 of the lower ones were converged saddles that lead to the products, and those were at most 0.5 eV lower.", "As a test of the program alone, VASP made r²SCAN+rVV10 single points on the same structures for 1099 steps of smaller fragments without spin. Its barriers differed from our DFT code's by a mean 0.004 eV (0.6% of their mean size), and by at most 0.03."], "outcome": "The top is a saddle that was converged on DFT's forces, with a negative curvature along its mode. DFT relaxations from its two sides gave the structures before and after it. Those could stop at 0.05 eV/Å, so either may be a shelf and no true minimum.", "top_above_the_reactants_eV": {"rev-vdW-DF2": 0.68, "r²SCAN+rVV10": 0.68, "optB88-vdW": 0.69, "RPBE": 0.94, "range": "0.26 eV, 35% of their mean size (0.01 eV without RPBE)"}, "reaction_energy_eV": {"rev-vdW-DF2": 0.17, "r²SCAN+rVV10": 0.14, "optB88-vdW": 0.18, "RPBE": 0.37, "range": "0.23 eV, 107% of their mean size (0.04 eV without RPBE)", "signs": "agree"}, "rates": {"about": "By transition-state theory, at kT/h over the highest in free energy of the top and the two sides, with no tunnelling, diffusion or count of equivalent paths. Where two fragments meet, a constant is per site, and is to be multiplied by both coverages. The adsorbate's atoms vibrate harmonically on a rigid slab, with imaginary modes and those under 50 cm⁻¹ raised to that, which understates the entropy of what is loosely bound.", "°C": [200, 300, 400], "forward": {"rev-vdW-DF2_zero_point_change_to_the_top_eV": -0.05, "rev-vdW-DF2_prefactor_over_the_top_at_300_°C_per_s": "3.8e+12", "log10_rate_constant_per_s": {"rev-vdW-DF2": [5.8, 7.1, 7.9], "r²SCAN+rVV10": [5.8, 7.0, 7.9], "optB88-vdW": [5.7, 7.0, 7.8], "RPBE": [3.0, 4.7, 5.9], "range": [2.8, 2.4, 2.0], "range_without_RPBE": [0.1, 0.1, 0.1]}}, "backward": {"rev-vdW-DF2_zero_point_change_to_the_top_eV": -0.02, "rev-vdW-DF2_prefactor_over_the_top_at_300_°C_per_s": "2.7e+12", "log10_rate_constant_per_s": {"rev-vdW-DF2": [7.2, 8.1, 8.8], "r²SCAN+rVV10": [6.9, 7.8, 8.5], "optB88-vdW": [7.2, 8.1, 8.8], "RPBE": [6.5, 7.6, 8.3], "range": [0.7, 0.5, 0.5], "range_without_RPBE": [0.3, 0.3, 0.3]}}}, "in_rev-vdW-DF2": {"apart": {"Ta(NH)F3*": "Ta to 1 N and 4 Ta; F to 1 Ta; N to 2 Ta", "TaF3*": "Ta to 2 N and 4 Ta; F to 1 Ta (×2)", "NH*": "N to 3 Ta"}, "along_the_path": {"before": {"eV_against_the_top_on_the_structures_mesh": -0.47, "parting_Ta1–N5_Å": 2.16, "bonded": "Ta to 2 N and 4 Ta; F to 1 Ta (×2); N to 2 Ta"}, "top": {"eV_against_the_top_on_the_structures_mesh": 0.0, "parting_Ta1–N5_Å": 2.99, "bonded": "Ta to 2 N and 4 Ta; F to 1 Ta (×2); N to 2 Ta"}, "after": {"eV_against_the_top_on_the_structures_mesh": -0.05, "parting_Ta1–N5_Å": 3.44, "bonded": "Ta to 2 N and 4 Ta; F to 1 Ta (×2); N to 3 Ta"}}, "at_the_top": {"bonds_to_the_slab_Å": {"Ta1–N(s)": [1.99, 2.18], "Ta1–Ta(s)": [2.91, 3.01, 3.06, 3.52], "F2–Ta(s)": [2.09], "F3–Ta(s)": [2.37], "N5–Ta(s)": [2.04, 2.17]}, "own_bonds_Å": {"Ta1–F2": 2.09, "Ta1–F3": 2.03, "Ta1–F4": 1.9, "N5–H6": 1.03}, "bader_charge_e": -0.96, "bader_charges_e": {"Ta1": 2.17, "F2": -0.71, "F3": -0.72, "F4": -0.66, "N5": -1.39, "H6": 0.35}, "work_function_eV": {"clean": 4.28, "with_it": 4.75}, "d_band_centre_of_the_bonded_atoms_when_clean_eV": 0.92, "largest_move_of_a_slab_atom_Å": 0.16, "wavenumbers_cm-1": "54 98 111 118 151 175 187 203 246 365 395 433 449 529 602 622 812 3329", "structure_Å": "Ta1 0.00 0.00 1.11; F2 2.01 0.36 1.54; F3 0.03 2.02 1.37; F4 -0.28 -0.64 2.88; N5 -2.66 1.22 0.50; H6 -2.48 1.16 1.52; Ta(s) -1.70 0.33 -1.23; Ta(s) 0.30 2.95 -0.79; Ta(s) 0.35 -2.31 -0.87; N(s) 0.38 0.88 -0.85; Ta(s) 2.54 0.25 -0.48; N(s) -1.18 -1.29 0.16; Ta(s) -2.93 2.97 -0.50"}}, "doubts": ["Some of these results are doubtful; see the notes after them."], "notes_on_the_results": {"doubts": ["On a rigid slab the saddle has no imaginary mode, so its lowest one is left out of the rates."]}, "run_times": ["a search for a fragment's poses with the learned potential PET-MAD (102 atoms): 663 s on 16 vCPUs (Intel Xeon).", "a search for a step's saddles with the learned potential PET-MAD (102 atoms): 475 s on 16 vCPUs (AMD EPYC).", "rev-vdW-DF2 search for a saddle and its ends in our DFT code, with the learned potential PET-MAD choosing the steps (102 atoms): 876 s on 16 vCPUs (Intel Xeon).", "rev-vdW-DF2 relaxation of a slab in our DFT code (96 atoms): 72 s on 16 vCPUs (AMD EPYC).", "rev-vdW-DF2 single point on a slab in our DFT code, with a search for lower electronic states, 3 runs (96 to 102 atoms): 51 to 1,028 s each on 16 vCPUs (AMD EPYC, Intel Xeon).", "r²SCAN+rVV10 single point on a slab in our DFT code, with a search for lower electronic states, 2 runs (96 to 102 atoms): 514 to 918 s each on 16 vCPUs (Intel Xeon).", "optB88-vdW single point on a slab in our DFT code, with a search for lower electronic states, 2 runs (96 to 102 atoms): 78 to 173 s each on 16 vCPUs (AMD EPYC, Intel Xeon).", "RPBE single point on a slab in our DFT code, with a search for lower electronic states, 2 runs (96 to 102 atoms): 88 to 153 s each on 16 vCPUs (AMD EPYC, Intel Xeon).", "searches for saddles and their ends with a learned potential, and not DFT (102 atoms): 44 s on one shared H100.", "rev-vdW-DF2 force constants of an adsorbate by finite differences in our DFT code (102 atoms): 1,015 s on 16 vCPUs (AMD EPYC)."]}